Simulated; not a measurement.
{"formula": "Zr6CoCu", "space_group": "I4/mmm", "property": "Bader charges", "method": {"name": "r²SCAN, with Bader's analysis of the density", "program": "our DFT code", "known_error": "In our tests on over 100 crystals, our DFT code's and VASP's mean charges of an element differed by 0.01 e in the median, and by about 0.3 e at most, in perchlorates, where our DFT code's match a calculation with all the electrons."}, "notes": ["Sites are numbered by element in the order of the structure's list, and are given only where an element's atoms differ by 0.05 e or more.", "A Bader charge is not an oxidation state: in a salt it's usually smaller, and in an alloy it also counts how the atoms share the space.", "Our own script averages the atoms' charges, and gives any maximum of the density on a bond between two like atoms of a non-metal or metalloid to those atoms.", "Electrons between the atoms, as in an electride, count as an atom's unless the density has a maximum there.", "The remaining notes are on the crystal's structure and ground state.", "r²SCAN puts the magnetic metals Cr, Fe and Co too low in energy beside many of their compounds, so one that has been made can seem unstable, most of all where that element is among its competing phases.", "r²SCAN can give a metal moments that are too large, or that the real one lacks, and can choose the wrong order."], "structure": {"cell": {"a": 4.554, "c": 15.442}, "sites": [["Zr", "4e", 0, 0, 0.2497], ["Zr", "8g", 0, 0.5, 0.1071], ["Co", "2a", 0, 0, 0], ["Cu", "2b", 0, 0, 0.5]], "relaxed_in": "r²SCAN", "starting_structure": "a calculated one from the Alexandria database"}, "values": {"mean_charges_e": {"Zr": 0.45, "Co": -1.39, "Cu": -1.28}, "charges_of_unlike_sites_e": {"Zr1": 0.19, "Zr2": 0.57}, "mean_basin_volumes_Å3": {"Zr": 20.1, "Co": 20.1, "Cu": 19.1}}, "ground_state": {"method": "r²SCAN", "program": "our DFT code", "energy_above_hull_meV_per_atom": 31, "magnetic_order": "ferromagnetic"}, "run_times": {"this_property": ["Our DFT code, r²SCAN single point with Bader charges (8 atoms, 576 k-points, spin-polarised): 53 s on 4 vCPUs (AMD EPYC)."]}}